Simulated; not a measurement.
{"formula": "Nb2Co3Ni3", "space_group": "Pmmm", "property": "magnetic moments under pressure", "method": {"name": "r²SCAN, from cells of slightly less and more volume with the shape and atoms relaxed, at 0 K", "program": "dft", "known_error": "In our tests of r²SCAN on three strongly magnetic metals, the net moment's fall with pressure was within 12% of the measured one in two of them, but three times too small in YFe₂, and in 29 crystals whose d ln m/d ln V was 1 or more, another meta-GGA found no magnetic order in half, and typically differed by a factor of two in the rest."}, "notes": ["The remaining notes are on the crystal's structure and ground state.", "r²SCAN puts the magnetic metals Cr, Fe and Co too low in energy beside many of their compounds, so one that has been made can seem unstable, most of all where that element is among its competing phases.", "r²SCAN can give a metal moments that are too large, or that the real one lacks, and can choose the wrong order."], "caution": "Some of these results are doubtful; see the notes after them.", "structure": {"cell": {"a": 3.626, "b": 3.694, "c": 7.096}, "sites": [["Nb", "2q", 0, 0, 0.2466], ["Co", "1b", 0.5, 0, 0], ["Co", "1d", 0.5, 0, 0.5], ["Co", "1e", 0, 0.5, 0], ["Ni", "1g", 0, 0.5, 0.5], ["Ni", "2t", 0.5, 0.5, 0.2496]], "relaxed_in": "r²SCAN", "starting_structure": "a calculated one from the Alexandria database"}, "values": {"log_moment_slope_with_log_volume": null, "hydrostatic_bulk_modulus_GPa": 223}, "ground_state": {"method": "r²SCAN", "program": "dft", "energy_above_hull_meV_per_atom": 52, "magnetic_order": "ferromagnetic"}, "notes_on_the_results": {"notes": ["With 2% less and more volume (steps of 0.02 in ln V), and the shape and atoms relaxed, in the same magnetic order, the pressure changes by +4.92 and −4.01 GPa, which is a bulk modulus of 223 GPa. Each 1% of volume changes a by 0.32%, b by 0.36% and c by 0.32%.", "The integral of the spin density's size, which is 0.27 μB per atom, changes by −6.98% when squeezed and by +29.87% when stretched. Those make no single slope, as where the spin state changes. The squeezed side alone gives a d ln m/d ln V of 3.49 and the stretched side 14.93, and neither counts as a result."]}, "run_times": {"this_property": ["r²SCAN relaxation in a fixed cell, 6 runs (8 atoms, 900 k-points, spin-polarised): from 14 s (1 step) to 76 s (4 steps) on 16 vCPUs, summing to 5.2 min."]}}